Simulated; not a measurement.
{"formula": "Y3Pd7As4", "space_group": "C2/m", "property": "optical response and colour of a metal", "method": {"name": "r²SCAN", "program": "dft", "known_error": "In our tests on 21 metals, its reflectance near 633 nm missed the measured one by 4 percentage points in the median, but by 19 to 28 in copper, TiN and AuAl₂, and in an earlier test by 38 in VN."}, "notes": ["The spectrum is that of independent particles, without local fields or spin–orbit coupling. The free electrons' damping isn't calculated, but taken as 0.1 eV. The transitions between bands are smeared by 0.1 eV, and their lifetimes, which would smooth peaks and dips, are left out.", "A reflectance is a flat surface's at normal incidence, and the colour is that of its mirror reflection in daylight. They and ε are means over polarisations. The film is free-standing and has that mean ε, and the sunlight is AM1.5G. The sphere is far smaller than the wavelength, and a value for a range is a mean over photon energy.", "The lowest plasmon is taken as the first energy at which ε₁ rises through zero with an ε₂ under 2, or under 5 if that zero is sharp. The strongest peak of energy loss can lie far higher. Over 8 eV ε₁ often grazes zero, so the plasmon can be many eV wide, and another zero could have counted. Its energy hasn't been tested against measurement."], "values": {"unscreened_plasma_energy_of_free_electrons_eV": 2.58, "least_unscreened_plasma_energy_over_polarisations_eV": 2.12, "polarisation_of_plasmon_and_onset": "in the direction in which the crystal conducts best", "lowest_plasmon_eV": 14.27, "interband_onset_eV": null, "reflectance_percent": {"450 nm": 44, "550 nm": 44, "633 nm": 44, "650 nm": 44}, "permittivity_at_633_nm": {"ε1": 4.6, "ε2": 15}, "interband_ε2": {"0.5 eV": 49, "0.75 eV": 32, "1 eV": 25, "1.25 eV": 22, "1.5 eV": 18, "2 eV": 14, "3 eV": 13, "5 eV": 7.2}, "colour_CIELAB": {"L*": 72, "a*": -1, "b*": -1, "C*": 1}, "sunlight_absorbed_by_an_opaque_piece_percent": 50, "daylight_through_a_10_nm_film_percent": 30, "width_of_hyperbolic_range_eV": 0.0, "absorption_of_a_small_sphere_in_water_um2_per_um3": {"400 to 700 nm": 15, "700 to 1350 nm": 6.9}, "mean_interband_ε2_from_800_to_2500_nm": 27}, "structure": {"cell": {"a": 15.623, "b": 4.11, "c": 9.574, "beta": 125.91}, "sites": [["Y", "2a", 0, 0, 0], ["Y", "4i", 0.3204, 0, 0.3263], ["Pd", "2c", 0, 0, 0.5], ["Pd", "4i", 0.1662, 0, 0.4274], ["Pd", "4i", 0.3057, 0, 0.9753], ["Pd", "4i", 0.4875, 0, 0.7047], ["As", "4i", 0.1056, 0, 0.8214], ["As", "4i", 0.3417, 0, 0.7494]], "relaxed_in": "r²SCAN", "starting_structure": "a calculated one from the Alexandria database"}, "ground_state": {"method": "r²SCAN", "program": "dft", "energy_above_hull_meV_per_atom": 0, "magnetic_order": "none"}, "notes_on_the_results": {"notes": ["The free electrons' plasma energy is 2.58 eV (2.9 along b, 2.6 at 21° from a and 2.1 at 57° from c). The plasmon is given for light polarised in the direction in which the crystal conducts best. That polarisation's ε₁ first rises through zero at 0.88 eV, but with an ε₂ of 26 that is too damped to count as a plasmon. The lowest zero that is sharp, or has little loss, is the plasmon at 14.27 eV.", "For light polarised in the direction in which the crystal conducts best, the ε₂ of the transitions between bands is already over 1 at 0.3 eV, the lowest energy that is looked at, so no onset is given. A clear window, in which it stays under 1 just above the plasmon, is looked for only where the plasmon lies under 5 eV.", "At 633 nm, depending on the polarisation, the reflectance runs from 41 to 47%, a contrast of 6 points.", "The absorption of a small sphere of it in water has no strong, clear peak between 0.5 and 5 eV, but rises to 54 μm² per μm³ by 5 eV. The sphere's plasmon needs ε₁ near −3.5 and a small ε₂.", "From 3.42 eV to 4.62 eV, ε₁ is negative for one polarisation and positive for another, and that is the widest of several such stretches. But to count as hyperbolic it has to be larger in size than ε₂ in both, and no such range is 0.05 eV wide. Within that stretch it comes nearest at 4.07 eV, where ε is −1.1 + 9.8i nearly perpendicular to the ab plane and 1.1 + 9.4i at 4° from a."]}, "run_times": {"this_property": ["r²SCAN single point with independent-particle optics (14 atoms, 288 k-points, 235 bands, k·p interpolation between the k-points): 92 s on 16 vCPUs (AMD EPYC)."]}}